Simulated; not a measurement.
{"formula": "V3ZnC", "space_group": "Cmcm", "property": "orbital make-up of the electronic states", "method": {"name": "r²SCAN, with Löwdin's projections of the states", "program": "our DFT code", "known_error": "In our tests on 61 crystals, our DFT code and VASP agreed within 0.05 eV on a centre and 1 point on a share nine times in ten, but another choice of orbitals often changes a share by 10 to 60% of itself, and typically moves a centre by 0.1 eV, or by 0.3 for an early metal's d and 0.7 for a metal's p."}, "notes": ["Our DFT code projects the states on free atoms' orbitals, made orthogonal by Löwdin's method, and our own script averages over energy, so counts and shares are approximate.", "A shell's centre is the mean energy of the middle 80% of its filled states, over all its element's atoms, and its marks are the means around their 10% and 90% points. Its count includes its share of the bonds, so a formally empty shell has one too.", "In our tests against measurement (in arXiv:1505.05245 and arXiv:2007.11150), r²SCAN put the d states of Zn and Cd 1.6 to 3.2 eV too high.", "Energies are from the Fermi level, and states are counted down to −17 eV. A shell may have gaps between its marks, so its centre is a mean and needn't be a level. Weight in a distant band can pull a mark far out, and the centre too.", "Densities of states are of both spins, and are converged to about 5%, except beside narrow peaks and in dips. Those at the Fermi level are averaged over about 0.1 eV, so beside a steep edge they take in its tail.", "The rest of the states lies in shells that aren't named, such as most elements' outer s, or in no orbital, as between the atoms. Most metals' empty p shells aren't projected on, so their neighbours' counts and shares take in part of that weight."], "caution": "The crystal's structure or ground state is in some doubt; see the notes after the results.", "structure": {"cell": {"a": 2.883, "b": 10.168, "c": 8.144}, "sites": [["V", "4c", 0, 0.0353, 0.25], ["V", "8f", 0, 0.369, 0.0301], ["Zn", "4c", 0, 0.7512, 0.25], ["C", "4a", 0, 0, 0]], "relaxed_in": "r²SCAN", "starting_structure": "a calculated one from the Alexandria database"}, "values": {"filled_shells": {"V 3d": {"electrons_per_atom": 4.0, "centre_eV": -1.94, "lower_mark_eV": -5.3, "upper_mark_eV": -0.3}, "Zn 3d": {"electrons_per_atom": 9.9, "centre_eV": -7.24, "lower_mark_eV": -7.4, "upper_mark_eV": -7.0}, "C 2p": {"electrons_per_atom": 3.4, "centre_eV": -4.37, "lower_mark_eV": -5.9, "upper_mark_eV": -2.8}}, "states_at_the_fermi_level_per_eV_per_atom": 0.63, "mean_states_per_eV_per_atom_in_ranges_from_the_fermi_level": {"−1.5 to 0 eV": 0.84, "−0.3 to 0 eV": 0.77, "0 to 0.3 eV": 0.48, "0 to 1.5 eV": 0.86}, "shares_at_the_fermi_level_percent": {"V 3d": 91, "C 2p": 1, "Zn 3d": 1, "the rest": 7}, "states_at_the_fermi_level_per_eV_per_atom_of_its_element": {"V 3d": 0.96, "Zn 3d": 0.024, "C 2p": 0.036}}, "ground_state": {"method": "r²SCAN", "program": "our DFT code", "energy_above_hull_meV_per_atom": 60, "magnetic_order": "antiferromagnetic", "kind_of_order_is_decided_in_this_method": false}, "notes_on_the_results": {"notes": ["Within 1.5 eV of the Fermi level the density of states, per eV and atom and averaged over about 0.1 eV, is highest (1.28) at the upper end of that range. Within 1.5 eV of the Fermi level it is lowest (0.43) at +0.15 eV.", "The remaining notes are on the crystal's structure and ground state.", "The magnetic order is undecided, since the lowest states are too close to rank with confidence. DFT often gives a metal weak moments that the real one lacks, so this one's may not be real."]}, "run_times": {"this_property": ["Our DFT code, r²SCAN single point with density of states (20 atoms, 245 k-points, 1,248-point k-mesh for the density of states, spin-polarised): 3.5 min on 16 vCPUs (AMD EPYC)."]}}